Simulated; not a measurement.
{"formula": "LaCo2Ga2", "space_group": "I4/mmm", "property": "altermagnetism and spin splitting", "method": {"name": "r²SCAN", "program": "dft", "known_error": "Its classing of a given order agreed with a second analysis for all 137 antiferromagnets in our tests, so it is as sure as the calculated order and structure."}, "notes": ["In the calculated order, spins are opposed in all of the Co–Co pairs at 3.00 Å and in none at 4.24 Å. The real crystal's pattern can be another.", "The remaining notes are on the crystal's structure and ground state.", "r²SCAN puts the magnetic metals Cr, Fe and Co too low in energy beside many of their compounds, so one that has been made can seem unstable, most of all where that element is among its competing phases.", "r²SCAN can give a metal moments that are too large, or that the real one lacks, and can choose the wrong order."], "structure": {"cell": {"a": 4.243, "c": 9.888}, "sites": [["La", "2a", 0, 0, 0], ["Co", "4d", 0, 0.5, 0.25], ["Ga", "4e", 0, 0, 0.3607]], "relaxed_in": "r²SCAN", "starting_structure": "a calculated one from the Alexandria database"}, "values": {"is_altermagnet": false, "largest_spin_moment_within_a_sphere_μB": 1.35}, "ground_state": {"method": "r²SCAN", "program": "dft", "energy_above_hull_meV_per_atom": 145, "magnetic_order": "antiferromagnetic"}, "notes_on_the_results": {"notes": ["It isn't an altermagnet, since an inversion takes one spin's atoms to the other's, which makes the two spins' bands the same at every k-point. None of the orders that were searched is one."]}}